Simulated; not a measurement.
{"formula": "Ti3V2Sb(PO4)6", "space_group": "R3", "property": "magnetic ground state among collinear orders", "method": {"name": "r²SCAN+U (U = 1.4 eV on Ti and 1 eV on V)", "program": "dft", "known_error": "On oxides and halides with a U in our tests, it told rightly whether a magnet has a net moment or is an antiferromagnet in 158 of 184, missed measured ordered moments by 0.3 μB on average, and gave an order to 10 of 11 that really have none. Its competing phases and elements may have used any of our builds. Put on one zero, their energies agreed within 0.13 meV per atom in nine of ten, but about one magnetic run in fifty ended in another state."}, "notes": ["The moments are spins alone, and a site's is that within a sphere whose radius is about 0.4 of its atom's shortest bond.", "A label such as Ti1 counts that element's sites, in the structure's order.", "The values with spin–orbit coupling rest on a further run, with no atom moved and the spins started along c. All the others leave it out.", "In our tests on oxides, the gap in r²SCAN with a U missed measured ones by 0.5 eV on average, and was about as often too wide as too narrow."], "caution": "Some of these results are doubtful; see the notes after them.", "structure": {"cell": {"a": 8.738, "c": 20.295}, "sites": [["Ti", "3a", 0, 0, 0], ["Ti", "3a", 0, 0, 0.2085], ["Ti", "3a", 0, 0, 0.5115], ["V", "3a", 0, 0, 0.3593], ["V", "3a", 0, 0, 0.8574], ["Sb", "3a", 0, 0, 0.7046], ["P", "9b", -0.0047, 0.3102, 0.6127], ["P", "9b", 0.006, 0.7035, 0.1061], ["O", "9b", -0.0052, 0.1628, 0.2759], ["O", "9b", 0.0175, 0.83, 0.7823], ["O", "9b", 0.0137, 0.818, 0.1648], ["O", "9b", 0.0852, 0.4104, 0.3487], ["O", "9b", 0.1596, 0.4738, 0.227], ["O", "9b", 0.1186, 0.6558, 0.7092], ["O", "9b", 0.1647, 0.484, 0.5967], ["O", "9b", 0.1684, 0.6762, 0.1076]], "relaxed_in": "r²SCAN+U (U = 1.4 eV on Ti and 1 eV on V)", "starting_structure": "a calculated one from the Materials Project"}, "values": {"magnetic_order": "ferrimagnetic", "kind_of_order_is_decided_in_this_method": false, "net_moment_μB_per_formula_unit": 5.0, "magnetisation_T": 0.13, "site_moments_μB": {"Ti1": -0.7, "Ti3": 0.04, "V1": 2.35, "V2": 2.27}, "with_spin_orbit": {"sizes_of_spin_moments_μB": {"Ti": {"from": 0.01, "to": 0.7}, "V": 2.31}, "net_spin_moment_μB_per_formula_unit": 5.0}, "without_it_on_the_same_k_points": {"sizes_of_spin_moments_μB": {"Ti": {"from": 0.01, "to": 0.7}, "V": 2.31}, "net_spin_moment_μB_per_formula_unit": 5.0}, "list_of_orders": [{"order": "the ground state's order (spins opposed in all of the Ti1–V2 pairs at 2.96 Å, all of the Ti1–V1 pairs at 5.06 Å and none of the V1–V2 pairs at 6.04 Å)", "energy_meV_per_magnetic_atom": -19.6}, {"order": "spins opposed in all of the Ti1–V2 pairs at 2.96 Å, none of the Ti1–V1 pairs at 5.06 Å and none of the V1–V2 pairs at 6.04 Å", "energy_meV_per_magnetic_atom": -19.6}, {"order": "spins opposed in all of the Ti1–V2 pairs at 2.96 Å, 1/3 of the Ti1–V1 pairs at 5.06 Å and 1/3 of the V1–V2 pairs at 6.04 Å", "energy_meV_per_magnetic_atom": -19.4}, {"order": "parallel spins", "energy_meV_per_magnetic_atom": 0}]}, "ground_state": {"method": "r²SCAN+U", "program": "dft", "energy_above_hull_meV_per_atom": 68}, "notes_on_the_results": {"notes": ["By their coarse meshes of k-points, the list's energies can be several meV off.", "The crystal's relaxation moved far from the starting structure.", "The magnetic order is undecided, since the lowest states are too close to rank with confidence. One of them has opposed spins and no net moment, and the values are for another. Spins are opposed in all of the Ti1–V2 pairs at 2.89 Å.", "This is the lowest state found from 17 collinear starts. The list's distances and energies, per magnetic atom, are from rougher runs with fewer k-points, on the structure relaxed from parallel spins. With the two compared states relaxed and with the full k-points, this state lies 24 meV per magnetic atom below parallel spins. The list leaves out further states, from −19.4 up. The atoms that count as magnetic here are 1/3 of the Ti and all of the V.", "The electrons with a U may settle in several states, and this is the lowest that a search found in this cell."]}}